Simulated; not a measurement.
{"formula": "LiGaZrCl6", "space_group": "P-31c", "property": "Bader charges", "method": {"name": "r²SCAN+rVV10, with Bader's analysis of the density", "program": "our DFT code", "known_error": "In our tests on over 100 crystals, our DFT code's and VASP's mean charges of an element differed by 0.01 e in the median, and by about 0.3 e at most, in perchlorates, where our DFT code's match a calculation with all the electrons."}, "notes": ["A Bader charge is not an oxidation state: in a salt it's usually smaller, and in an alloy it also counts how the atoms share the space.", "Our own script averages the atoms' charges, and gives any maximum of the density on a bond between two like atoms of a non-metal or metalloid to those atoms.", "The remaining notes are on the crystal's structure and ground state.", "The gap of a halide in r²SCAN+rVV10 is typically 25 to 35% too narrow, by our tests."], "values": {"mean_charges_e": {"Li": 0.91, "Ga": 0.81, "Zr": 2.45, "Cl": -0.7}, "mean_basin_volumes_Å3": {"Li": 3.6, "Ga": 22.8, "Zr": 11.7, "Cl": 31.6}}, "structure": {"cell": {"a": 6.499, "c": 12.544}, "sites": [["Li", "2c", "1/3", "2/3", 0.25], ["Ga", "2b", 0, 0, 0], ["Zr", "2d", "2/3", "1/3", 0.25], ["Cl", "12i", 0.0076, 0.3723, 0.6361]], "relaxed_in": "r²SCAN+rVV10", "starting_structure": "a calculated one from the Alexandria database"}, "ground_state": {"method": "r²SCAN+rVV10", "program": "our DFT code", "energy_above_hull_meV_per_atom": 36, "magnetic_order": "none"}, "run_times": {"this_property": ["Our DFT code, r²SCAN+rVV10 single point with Bader charges (18 atoms, 108 k-points): 6 s on 16 vCPUs (AMD EPYC)."]}}